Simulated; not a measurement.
{"formula": "MgPt9In2", "space_group": "P4/mmm", "property": "electric field gradients and quadrupole couplings", "method": {"name": "r²SCAN", "program": "dft", "known_error": "These runs use's own PAW data, which differ from the ground state's."}, "notes": ["The gradients are for atoms at rest. Vzz is the tensor's principal value of largest size. A coupling is the size of eQVzz/h, for the isotope's tabulated quadrupole moment Q (Stone, IAEA, INDC(NDS)-0833, 2021). A site's number counts its element's sites in the structure's order.", "Spin–orbit coupling is left out, which can move the gradients at and beside Pt and In. In our tests it moved some heavy elements' by next to nothing, and Bi's in Bi₂Se₃ by over half."], "caution": "Some of these results are doubtful; see the notes after them.", "structure": {"cell": {"a": 3.984, "c": 11.972}, "sites": [["Mg", "1a", 0, 0, 0], ["Pt", "1c", 0.5, 0.5, 0], ["Pt", "2e", 0, 0.5, 0.5], ["Pt", "2h", 0.5, 0.5, 0.3306], ["Pt", "4i", 0, 0.5, 0.161], ["In", "2g", 0, 0, 0.3308]], "relaxed_in": "r²SCAN", "starting_structure": "a calculated one from the Alexandria database"}, "values": {"sites": {"Mg": {"Vzz_1e21_V_per_m2": -0.08, "asymmetry": 0.0, "isotope": "25Mg", "quadrupole_coupling_size_MHz": 0.387, "highest_NQR_line_MHz": 0.116}, "Pt1": {"Vzz_1e21_V_per_m2": -6.99, "asymmetry": 0.0, "Vzz_axis": "along c"}, "Pt2": {"Vzz_1e21_V_per_m2": -9.82, "asymmetry": 0.01, "Vzz_axis": "at right angles to c"}, "Pt3": {"Vzz_1e21_V_per_m2": -9.23, "asymmetry": 0.0, "Vzz_axis": "along c"}, "Pt4": {"Vzz_1e21_V_per_m2": -8.17, "asymmetry": 0.09, "Vzz_axis": "at right angles to c"}, "In": {"Vzz_1e21_V_per_m2": 0.55, "asymmetry": 0.0, "isotope": "115In", "quadrupole_coupling_size_MHz": 10.2, "highest_NQR_line_MHz": 1.7}}}, "ground_state": {"method": "r²SCAN", "program": "dft", "energy_above_hull_meV_per_atom": 2, "magnetic_order": "none"}, "notes_on_the_results": {"notes": ["At Pt1, a coarser mesh of k-points changes the gradient by 6%.", "By Löwdin's projections in the DFT code, Pt2's d orbitals hold 9.02 electrons, and dxy + dx²−y² − (dxz + dyz)/2 − dz² is +0.06, with z along the axis of Vzz; Pt3's d orbitals hold 9.03 electrons, and dxy + dx²−y² − (dxz + dyz)/2 − dz² is +0.05, with z along the axis of Vzz; Pt4's d orbitals hold 9.05 electrons, and dxy + dx²−y² − (dxz + dyz)/2 − dz² is +0.11, with z along the axis of Vzz. These counts move charge from anions to cations, so they compare only between sites with like neighbours, and to about 0.03 electron. A positive imbalance makes Vzz more positive, but uneven p orbitals, which aren't counted, often outweigh it.", "The gradient at Pt1, Pt2, Pt3 and Pt4 is what is left of large parts that cancel.", "At Mg and In, a coarser mesh of k-points may change the gradient by up to a quarter, or by 0.04 × 10²¹ V/m² where it is small.", "We haven't compared a gradient at Pt1, Pt2, Pt3 and Pt4 with measurement, so the known error doesn't cover it."]}, "run_times": {"this_property": ["r²SCAN single point with electric field gradients (12 atoms, 972 k-points): 1.8 min on 4 vCPUs (Intel Xeon).", "r²SCAN single point with electric field gradients on a coarser k-mesh as a check (12 atoms, 486 k-points): 49 s on 4 vCPUs (Intel Xeon).", "r²SCAN single point (12 atoms, 486 k-points): 35 s on 4 vCPUs (AMD EPYC).", "Together these used 13 vCPU-minutes."]}}